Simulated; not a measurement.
{"formula": "Li6CrH8", "space_group": "Fm-3m", "property": "plasma frequency and Fermi velocity", "method": {"name": "r²SCAN", "program": "The DFT code and BoltzTraP2 26.3.1", "known_error": "In our tests on 28 metals, its plasma frequencies missed the measured ones by 13% in the median and were mostly too high, most of all in the magnets Fe and FeSn, at 1.7 and 2.6 times the measured."}, "notes": ["BoltzTraP2 interpolated the bands from 145 irreducible k-points. The sums over the Fermi surface are at 300 K, without spin–orbit coupling. The plasma frequency is Drude's, unscreened. All electrons are taken to have one mean free path λ, which isn't calculated. Correlations that make electrons heavier are left out.", "These are the figures of the magnetic order that is given, and can change much with that order.", "The remaining notes are on the crystal's structure and ground state.", "r²SCAN can give a metal moments that are too large, or that the real one lacks, and can choose the wrong order.", "r²SCAN puts the magnetic metals Cr, Fe and Co too low in energy beside many of their compounds, so this crystal's energy above the hull may be too high."], "values": {"plasma_frequency_eV": 1.55, "rms_fermi_velocity_1e5_m_per_s": 2.88, "resistivity_times_mean_free_path_1e-16_ohm_m2": 62.8, "spin_polarisation_of_current_percent": 100}, "structure": {"cell": {"a": 8.092}, "sites": [["Li", "24d", 0, 0.25, 0.25], ["Cr", "4a", 0, 0, 0], ["H", "8c", 0.25, 0.25, 0.25], ["H", "24e", 0.2255, 0, 0]], "relaxed_in": "r²SCAN", "starting_structure": "a calculated one, made by putting other elements into a structure from the Materials Project or the Crystallography Open Database and relaxing it with the learned potential PET-OMat"}, "ground_state": {"method": "r²SCAN", "program": "dft", "energy_above_hull_meV_per_atom": 41, "magnetic_order": "ferromagnetic"}, "notes_on_the_results": {"notes": ["The mean plasma frequency is 1.55 eV for the majority spin and 0.00 eV for the minority spin, which add in squares. In these sums the two spins have 0.10 and 0.00 states per eV and atom. With one relaxation time, the current's spin polarisation is 100%, in favour of the majority spin.", "The remaining notes are on the crystal's structure and ground state.", "The ground state's Fermi level lies about 1.2 eV above a gap of about 1.7 eV, with 1 electron between them for every 15 atoms."]}, "run_times": {"this_property": ["r²SCAN single point with band energies, 5 runs (15 atoms, 9×9×9 k-mesh, spin-polarised): from 4 s (bands at 145 k-points) to 14 s (bands at 320 k-points) on 16 vCPUs, summing to 51 s.", "BoltzTraP2, band interpolation and Boltzmann transport, 3 runs (15 atoms, 5 bands): from 4 s (29 irreducible k-points) to 5 s (145 irreducible k-points) on 4 vCPUs (AMD EPYC), summing to 13 s.", "Together these used 14 vCPU-minutes."]}}